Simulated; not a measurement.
{"formula": "LaCuAlSi2", "space_group": "I-4m2", "property": "electric field gradients and quadrupole couplings", "method": {"name": "r²SCAN", "program": "dft", "known_error": "In our tests on 74 crystals, 83 quadrupole couplings of various elements lay typically 10% from the measured ones, and within 25% four times in five, though small ones can be far off."}, "notes": ["The gradients are for atoms at rest. Vzz is the tensor's principal value of largest size. A coupling is the size of eQVzz/h, for the isotope's tabulated quadrupole moment Q (Stone, IAEA, INDC(NDS)-0833, 2021)."], "caution": "Some of these results are doubtful; see the notes after them.", "values": {"sites": {"La": {"Vzz_1e21_V_per_m2": 5.23, "asymmetry": 0.0, "isotope": "139La", "quadrupole_coupling_size_MHz": 26.1, "highest_NQR_line_MHz": 5.59}, "Cu": {"Vzz_1e21_V_per_m2": -1.98, "asymmetry": 0.0, "Vzz_axis": "along c", "isotope": "63Cu", "quadrupole_coupling_size_MHz": 10.5, "highest_NQR_line_MHz": 5.26}, "Al": {"Vzz_1e21_V_per_m2": -1.16, "asymmetry": 0.0, "isotope": "27Al", "quadrupole_coupling_size_MHz": 4.11, "highest_NQR_line_MHz": 1.23}, "Si": {"Vzz_1e21_V_per_m2": 3.59, "asymmetry": 0.07}}}, "structure": {"cell": {"a": 4.124, "c": 10.668}, "sites": [["La", "2a", 0, 0, 0], ["Cu", "2c", 0, 0.5, 0.25], ["Al", "2d", 0, 0.5, 0.75], ["Si", "4e", 0, 0, 0.3837]], "relaxed_in": "r²SCAN", "starting_structure": "a calculated one from the Alexandria database"}, "ground_state": {"method": "r²SCAN", "program": "dft", "energy_above_hull_meV_per_atom": 60, "magnetic_order": "none"}, "notes_on_the_results": {"notes": ["By Löwdin's projections, Cu's d orbitals hold 9.69 electrons, and dxy + dx²−y² − (dxz + dyz)/2 − dz² is 0.00, with z along the axis of Vzz. These counts move charge from anions to cations, so they compare only between sites with like neighbours, and to about 0.03 electron. A positive imbalance makes Vzz more positive, but uneven p orbitals, which aren't counted, often outweigh it.", "At La, Al and Si, a coarser mesh of k-points may change the gradient by up to a quarter, or by 0.04 × 10²¹ V/m² where it is small."]}, "run_times": {"this_property": ["r²SCAN single point with electric field gradients, 2 runs (5 atoms): 22 s (2,048 k-points) and 34 s (4,608 k-points) on 4 vCPUs (AMD EPYC).", "r²SCAN single point (5 atoms, 972 k-points): 22 s on 4 vCPUs (Intel Xeon).", "Together these used 5.2 vCPU-minutes."]}}